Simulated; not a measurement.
{"formula": "Zr2V3Mo", "space_group": "R-3m", "property": "orbital make-up of the electronic states", "method": {"name": "r²SCAN, with Löwdin's projections of the states", "program": "our DFT code", "known_error": "In our tests on 61 crystals, our DFT code and VASP agreed within 0.05 eV on a centre and 1 point on a share nine times in ten, but another choice of orbitals often changes a share by 10 to 60% of itself, and typically moves a centre by 0.1 eV, or by 0.3 for an early metal's d and 0.7 for a metal's p."}, "notes": ["Our DFT code projects the states on free atoms' orbitals, made orthogonal by Löwdin's method, and our own script averages over energy, so counts and shares are approximate.", "A shell's centre is the mean energy of the middle 80% of its filled states, over all its element's atoms, and its marks are the means around their 10% and 90% points. Its count includes its share of the bonds, so a formally empty shell has one too.", "Energies are from the Fermi level, and states are counted down to −17 eV. A shell may have gaps between its marks, so its centre is a mean and needn't be a level. Weight in a distant band can pull a mark far out, and the centre too.", "Densities of states are of both spins, and are converged to about 5%, except beside narrow peaks and in dips. Those at the Fermi level are averaged over about 0.1 eV, so beside a steep edge they take in its tail.", "The rest of the states lies in shells that aren't named, such as most elements' outer s, or in no orbital, as between the atoms. Most metals' empty p shells aren't projected on, so their neighbours' counts and shares take in part of that weight."], "caution": "The crystal's structure or ground state is in some doubt; see the notes after the results.", "structure": {"cell": {"a": 5.368, "c": 12.264}, "sites": [["Zr", "6c", 0, 0, 0.3743], ["V", "9d", 0.5, 0, 0.5], ["Mo", "3a", 0, 0, 0]], "relaxed_in": "r²SCAN", "starting_structure": "a calculated one from the Alexandria database"}, "values": {"filled_shells": {"Zr 4d": {"electrons_per_atom": 3.1, "centre_eV": -1.31, "lower_mark_eV": -3.1, "upper_mark_eV": -0.3}, "V 3d": {"electrons_per_atom": 3.9, "centre_eV": -1.2, "lower_mark_eV": -2.8, "upper_mark_eV": -0.3}, "Mo 4d": {"electrons_per_atom": 5.6, "centre_eV": -1.86, "lower_mark_eV": -3.2, "upper_mark_eV": -0.7}}, "states_at_the_fermi_level_per_eV_per_atom": 1.23, "mean_states_per_eV_per_atom_in_ranges_from_the_fermi_level": {"−1.5 to 0 eV": 1.73, "−0.3 to 0 eV": 1.36, "0 to 0.3 eV": 1.07, "0 to 1.5 eV": 0.82}, "shares_at_the_fermi_level_percent": {"V 3d": 52, "Zr 4d": 27, "Mo 4d": 4, "the rest": 17}, "states_at_the_fermi_level_per_eV_per_atom_of_its_element": {"Zr 4d": 0.99, "V 3d": 1.28, "Mo 4d": 0.33}}, "ground_state": {"method": "r²SCAN", "program": "our DFT code", "energy_above_hull_meV_per_atom": 15, "magnetic_order": "ferrimagnetic"}, "notes_on_the_results": {"notes": ["Within 1.5 eV of the Fermi level the density of states, per eV and atom and averaged over about 0.1 eV, is highest (2.30) at −0.95 eV. It stays above half of that from −1.33 to +0.08 eV. Within 1.5 eV of the Fermi level it is lowest (0.46) at +0.60 eV.", "The remaining notes are on the crystal's structure and ground state.", "DFT often gives a metal weak moments that the real one lacks, so this one's may not be real."]}, "run_times": {"this_property": ["Our DFT code, r²SCAN single point with density of states (6 atoms, 8×8×8 k-mesh, 15×15×15 k-mesh for the density of states, spin-polarised): 72 s on 16 vCPUs (AMD EPYC)."]}}